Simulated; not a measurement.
{"series": "dissociative adsorption, as the reaction changes (crystal: Si₀.₇₅Ge₀.₂₅; face: (001)-2×1; cover of the other sites: none; strain: that of growth on Si; at the two atoms of one dimer (bare Si and bare Si))", "what_changes": "the reaction", "about": "These values are gathered from the members' own records, and the series may have further members that aren't given here. A pair of members is compared in the methods that have both. The methods disagree on it if two put it in opposite orders, each by more than any stated margin, and it's otherwise too close to tell if one is within that margin. Signs are counted likewise. A percentage is null where the mean size is within the margin. Agreement between methods doesn't show that they're right.", "quantities": [{"quantity": "the barrier from the lowest earlier minimum on the surface to the saddle, in eV", "methods_and_checks": ["Plane-wave PAW DFT on slabs in the DFT code, with no zero-point terms. A learned potential proposed the structures, r²SCAN+rVV10 converged them, and any other method is a single point on those. This sort of step missed our check against measurements. Against 3 measured activation energies of hydrides' and HCl's sticking on Si(001) and Ge(001), with zero-point terms added and the lowest of our mechanisms for each, r²SCAN+rVV10 was off by 0.33 eV on average (98% of their mean size), and too low in each. On the same structures the error was 0.26 eV (77%) in HSE06-D3(BJ), 0.21 eV (62%) in rev-vdW-DF2, 0.19 eV (57%) in RPBE. An apparent activation energy of sticking is only a rough measure of the saddle's energy from the gas. RPBE has no dispersion term, so can put a state that dispersion binds, as it does a large adsorbed molecule, far too high. The methods' agreement is therefore also counted without it."], "members": [{"member": "AsH₃(g) → AsH₂* + H*", "r²SCAN+rVV10": 0.63, "HSE06-D3(BJ)": 0.71, "rev-vdW-DF2": 0.61, "RPBE": 0.58}, {"member": "BH₃(g) → BH₂* + H*", "note": "Its own record lists a doubt. In its lowest product a fragment is also bonded to a further atom of the surface, and other members may have missed such a form.", "r²SCAN+rVV10": 0.09, "HSE06-D3(BJ)": 0.1, "rev-vdW-DF2": 0.09, "RPBE": 0.09}, {"member": "GeH₄(g) → GeH₃* + H*", "r²SCAN+rVV10": 0.35, "HSE06-D3(BJ)": 0.36, "rev-vdW-DF2": 0.39, "RPBE": 0.39}, {"member": "PH₃(g) → PH₂* + H*", "r²SCAN+rVV10": 0.88, "HSE06-D3(BJ)": 0.97, "rev-vdW-DF2": 0.86, "RPBE": 0.81}, {"member": "SiH₂Cl₂(g) → SiHCl₂* + H*", "r²SCAN+rVV10": 0.32, "HSE06-D3(BJ)": 0.36, "rev-vdW-DF2": 0.36, "RPBE": 0.32}, {"member": "SiH₃CH₃(g) → SiH₂CH₃* + H*", "r²SCAN+rVV10": 0.41, "HSE06-D3(BJ)": 0.46, "rev-vdW-DF2": 0.47, "RPBE": 0.28}, {"member": "SiH₄(g) → SiH₃* + H*", "r²SCAN+rVV10": 0.34, "HSE06-D3(BJ)": 0.37, "rev-vdW-DF2": 0.41, "RPBE": 0.38}, {"member": "Si₂H₆(g) → Si₂H₅* + H*", "r²SCAN+rVV10": 0.18, "HSE06-D3(BJ)": 0.24, "rev-vdW-DF2": 0.25, "RPBE": 0.15}], "agreement": {"margin": 0.03, "all methods but RPBE": {"on_each_member's_sign": {"agree": 8, "disagree": 0}, "on_each_pair's_order": {"agree": 25, "disagree": 0, "too_close_to_tell": 3}}, "all methods": {"on_each_member's_sign": {"agree": 8, "disagree": 0}, "on_each_pair's_order": {"agree": 22, "disagree": 3, "too_close_to_tell": 3}}, "HSE06-D3(BJ) against r²SCAN+rVV10": {"on_each_member's_sign": {"agree": 8, "disagree": 0}, "on_each_pair's_order": {"agree": 25, "disagree": 0, "too_close_to_tell": 3}, "mean_difference": 0.0462, "mean_absolute_difference_as_percent_of_the_mean_size": 11.6, "mean_absolute_difference_in_changes_between_members_as_percent_of_their_mean_size": 12.5}, "rev-vdW-DF2 against r²SCAN+rVV10": {"on_each_member's_sign": {"agree": 8, "disagree": 0}, "on_each_pair's_order": {"agree": 25, "disagree": 0, "too_close_to_tell": 3}, "mean_difference": 0.03, "mean_absolute_difference_as_percent_of_the_mean_size": 10.0, "mean_absolute_difference_in_changes_between_members_as_percent_of_their_mean_size": 15.6}, "RPBE against r²SCAN+rVV10": {"on_each_member's_sign": {"agree": 8, "disagree": 0}, "on_each_pair's_order": {"agree": 22, "disagree": 3, "too_close_to_tell": 3}, "mean_difference": -0.025, "mean_absolute_difference_as_percent_of_the_mean_size": 11.2, "mean_absolute_difference_in_changes_between_members_as_percent_of_their_mean_size": 23.8}}}, {"quantity": "the largest rise on the whole way from the reactants to the products, any desorption included, in eV", "methods_and_checks": ["Plane-wave PAW DFT on slabs in the DFT code, with no zero-point terms. A learned potential proposed the structures, r²SCAN+rVV10 converged them, and any other method is a single point on those. This sort of step missed our check against measurements. Against 3 measured activation energies of hydrides' and HCl's sticking on Si(001) and Ge(001), with zero-point terms added and the lowest of our mechanisms for each, r²SCAN+rVV10 was off by 0.33 eV on average (98% of their mean size), and too low in each. On the same structures the error was 0.26 eV (77%) in HSE06-D3(BJ), 0.21 eV (62%) in rev-vdW-DF2, 0.19 eV (57%) in RPBE. An apparent activation energy of sticking is only a rough measure of the saddle's energy from the gas. RPBE has no dispersion term, so can put a state that dispersion binds, as it does a large adsorbed molecule, far too high. The methods' agreement is therefore also counted without it."], "members": [{"member": "AsH₃(g) → AsH₂* + H*", "r²SCAN+rVV10": 0.63, "HSE06-D3(BJ)": 0.71, "rev-vdW-DF2": 0.61, "RPBE": 0.58}, {"member": "BH₃(g) → BH₂* + H*", "note": "Its own record lists a doubt. In its lowest product a fragment is also bonded to a further atom of the surface, and other members may have missed such a form.", "r²SCAN+rVV10": 0.09, "HSE06-D3(BJ)": 0.1, "rev-vdW-DF2": 0.09, "RPBE": 0.09}, {"member": "GeH₄(g) → GeH₃* + H*", "r²SCAN+rVV10": 0.35, "HSE06-D3(BJ)": 0.36, "rev-vdW-DF2": 0.39, "RPBE": 0.39}, {"member": "PH₃(g) → PH₂* + H*", "r²SCAN+rVV10": 0.88, "HSE06-D3(BJ)": 0.97, "rev-vdW-DF2": 0.86, "RPBE": 0.81}, {"member": "SiH₂Cl₂(g) → SiHCl₂* + H*", "r²SCAN+rVV10": 0.32, "HSE06-D3(BJ)": 0.36, "rev-vdW-DF2": 0.36, "RPBE": 0.59}, {"member": "SiH₃CH₃(g) → SiH₂CH₃* + H*", "r²SCAN+rVV10": 0.41, "HSE06-D3(BJ)": 0.46, "rev-vdW-DF2": 0.47, "RPBE": 0.35}, {"member": "SiH₄(g) → SiH₃* + H*", "r²SCAN+rVV10": 0.34, "HSE06-D3(BJ)": 0.37, "rev-vdW-DF2": 0.41, "RPBE": 0.38}, {"member": "Si₂H₆(g) → Si₂H₅* + H*", "r²SCAN+rVV10": 0.18, "HSE06-D3(BJ)": 0.24, "rev-vdW-DF2": 0.25, "RPBE": 0.36}], "agreement": {"margin": 0.03, "all methods but RPBE": {"on_each_member's_sign": {"agree": 8, "disagree": 0}, "on_each_pair's_order": {"agree": 25, "disagree": 0, "too_close_to_tell": 3}}, "all methods": {"on_each_member's_sign": {"agree": 8, "disagree": 0}, "on_each_pair's_order": {"agree": 18, "disagree": 3, "too_close_to_tell": 7}}, "HSE06-D3(BJ) against r²SCAN+rVV10": {"on_each_member's_sign": {"agree": 8, "disagree": 0}, "on_each_pair's_order": {"agree": 25, "disagree": 0, "too_close_to_tell": 3}, "mean_difference": 0.0462, "mean_absolute_difference_as_percent_of_the_mean_size": 11.6, "mean_absolute_difference_in_changes_between_members_as_percent_of_their_mean_size": 12.5}, "rev-vdW-DF2 against r²SCAN+rVV10": {"on_each_member's_sign": {"agree": 8, "disagree": 0}, "on_each_pair's_order": {"agree": 25, "disagree": 0, "too_close_to_tell": 3}, "mean_difference": 0.03, "mean_absolute_difference_as_percent_of_the_mean_size": 10.0, "mean_absolute_difference_in_changes_between_members_as_percent_of_their_mean_size": 15.6}, "RPBE against r²SCAN+rVV10": {"on_each_member's_sign": {"agree": 8, "disagree": 0}, "on_each_pair's_order": {"agree": 18, "disagree": 2, "too_close_to_tell": 8}, "mean_difference": 0.0437, "mean_absolute_difference_as_percent_of_the_mean_size": 22.2, "mean_absolute_difference_in_changes_between_members_as_percent_of_their_mean_size": 48.3}}}, {"quantity": "the saddle's energy from the gas, in eV", "methods_and_checks": ["Plane-wave PAW DFT on slabs in the DFT code, with no zero-point terms. A learned potential proposed the structures, r²SCAN+rVV10 converged them, and any other method is a single point on those. This sort of step missed our check against measurements. Against 3 measured activation energies of hydrides' and HCl's sticking on Si(001) and Ge(001), with zero-point terms added and the lowest of our mechanisms for each, r²SCAN+rVV10 was off by 0.33 eV on average (98% of their mean size), and too low in each. On the same structures the error was 0.26 eV (77%) in HSE06-D3(BJ), 0.21 eV (62%) in rev-vdW-DF2, 0.19 eV (57%) in RPBE. An apparent activation energy of sticking is only a rough measure of the saddle's energy from the gas. RPBE has no dispersion term, so can put a state that dispersion binds, as it does a large adsorbed molecule, far too high. The methods' agreement is therefore also counted without it."], "members": [{"member": "AsH₃(g) → AsH₂* + H*", "r²SCAN+rVV10": -0.37, "HSE06-D3(BJ)": -0.48, "rev-vdW-DF2": -0.22, "RPBE": 0.18}, {"member": "BH₃(g) → BH₂* + H*", "note": "Its own record lists a doubt. In its lowest product a fragment is also bonded to a further atom of the surface, and other members may have missed such a form.", "r²SCAN+rVV10": -2.07, "HSE06-D3(BJ)": -2.01, "rev-vdW-DF2": -1.83, "RPBE": -1.51}, {"member": "GeH₄(g) → GeH₃* + H*", "r²SCAN+rVV10": -0.06, "HSE06-D3(BJ)": -0.14, "rev-vdW-DF2": 0.03, "RPBE": 0.4}, {"member": "PH₃(g) → PH₂* + H*", "r²SCAN+rVV10": -0.52, "HSE06-D3(BJ)": -0.56, "rev-vdW-DF2": -0.36, "RPBE": 0.05}, {"member": "SiH₂Cl₂(g) → SiHCl₂* + H*", "r²SCAN+rVV10": -0.08, "HSE06-D3(BJ)": -0.22, "rev-vdW-DF2": -0.01, "RPBE": 0.59}, {"member": "SiH₃CH₃(g) → SiH₂CH₃* + H*", "r²SCAN+rVV10": -0.26, "HSE06-D3(BJ)": -0.33, "rev-vdW-DF2": -0.11, "RPBE": 0.35}, {"member": "SiH₄(g) → SiH₃* + H*", "r²SCAN+rVV10": -0.12, "HSE06-D3(BJ)": -0.18, "rev-vdW-DF2": 0.02, "RPBE": 0.37}, {"member": "Si₂H₆(g) → Si₂H₅* + H*", "r²SCAN+rVV10": -0.42, "HSE06-D3(BJ)": -0.57, "rev-vdW-DF2": -0.3, "RPBE": 0.36}], "agreement": {"margin": 0.03, "all methods but RPBE": {"on_each_member's_sign": {"agree": 5, "disagree": 0, "too_close_to_tell": 3}, "on_each_pair's_order": {"agree": 24, "disagree": 1, "too_close_to_tell": 3}}, "all methods": {"on_each_member's_sign": {"agree": 1, "disagree": 7}, "on_each_pair's_order": {"agree": 20, "disagree": 3, "too_close_to_tell": 5}}, "HSE06-D3(BJ) against r²SCAN+rVV10": {"on_each_member's_sign": {"agree": 8, "disagree": 0}, "on_each_pair's_order": {"agree": 25, "disagree": 1, "too_close_to_tell": 2}, "mean_difference": -0.0737, "mean_absolute_difference_as_percent_of_the_mean_size": 18.2, "mean_absolute_difference_in_changes_between_members_as_percent_of_their_mean_size": 12.3}, "rev-vdW-DF2 against r²SCAN+rVV10": {"on_each_member's_sign": {"agree": 5, "disagree": 0, "too_close_to_tell": 3}, "on_each_pair's_order": {"agree": 25, "disagree": 0, "too_close_to_tell": 3}, "mean_difference": 0.14, "mean_absolute_difference_as_percent_of_the_mean_size": 28.7, "mean_absolute_difference_in_changes_between_members_as_percent_of_their_mean_size": 9.5}, "RPBE against r²SCAN+rVV10": {"on_each_member's_sign": {"agree": 1, "disagree": 7}, "on_each_pair's_order": {"agree": 22, "disagree": 1, "too_close_to_tell": 5}, "mean_difference": 0.586, "mean_absolute_difference_as_percent_of_the_mean_size": 120.3, "mean_absolute_difference_in_changes_between_members_as_percent_of_their_mean_size": 19.3}}}, {"quantity": "the adsorption energy, in eV", "methods_and_checks": ["Plane-wave PAW DFT on slabs in the DFT code, with no zero-point terms. A learned potential proposed the structures, r²SCAN+rVV10 converged them, and any other method is a single point on those. This sort of step missed our check against measurements. Against 3 measured activation energies of hydrides' and HCl's sticking on Si(001) and Ge(001), with zero-point terms added and the lowest of our mechanisms for each, r²SCAN+rVV10 was off by 0.33 eV on average (98% of their mean size), and too low in each. On the same structures the error was 0.26 eV (77%) in HSE06-D3(BJ), 0.21 eV (62%) in rev-vdW-DF2, 0.19 eV (57%) in RPBE. An apparent activation energy of sticking is only a rough measure of the saddle's energy from the gas. RPBE has no dispersion term, so can put a state that dispersion binds, as it does a large adsorbed molecule, far too high. The methods' agreement is therefore also counted without it."], "members": [{"member": "AsH₃(g) → AsH₂* + H*", "r²SCAN+rVV10": -1.0, "HSE06-D3(BJ)": -1.19, "rev-vdW-DF2": -0.83, "RPBE": -0.4}, {"member": "BH₃(g) → BH₂* + H*", "note": "Its own record lists a doubt. In its lowest product a fragment is also bonded to a further atom of the surface, and other members may have missed such a form.", "r²SCAN+rVV10": -2.16, "HSE06-D3(BJ)": -2.11, "rev-vdW-DF2": -1.92, "RPBE": -1.6}, {"member": "GeH₄(g) → GeH₃* + H*", "r²SCAN+rVV10": -0.41, "HSE06-D3(BJ)": -0.5, "rev-vdW-DF2": -0.35, "RPBE": 0.01}, {"member": "PH₃(g) → PH₂* + H*", "r²SCAN+rVV10": -1.4, "HSE06-D3(BJ)": -1.53, "rev-vdW-DF2": -1.22, "RPBE": -0.76}, {"member": "SiH₂Cl₂(g) → SiHCl₂* + H*", "r²SCAN+rVV10": -0.41, "HSE06-D3(BJ)": -0.58, "rev-vdW-DF2": -0.37, "RPBE": 0.27}, {"member": "SiH₃CH₃(g) → SiH₂CH₃* + H*", "r²SCAN+rVV10": -0.67, "HSE06-D3(BJ)": -0.79, "rev-vdW-DF2": -0.58, "RPBE": 0.07}, {"member": "SiH₄(g) → SiH₃* + H*", "r²SCAN+rVV10": -0.47, "HSE06-D3(BJ)": -0.55, "rev-vdW-DF2": -0.39, "RPBE": -0.01}, {"member": "Si₂H₆(g) → Si₂H₅* + H*", "r²SCAN+rVV10": -0.6, "HSE06-D3(BJ)": -0.81, "rev-vdW-DF2": -0.55, "RPBE": 0.21}], "agreement": {"margin": 0.03, "all methods but RPBE": {"on_each_member's_sign": {"agree": 8, "disagree": 0}, "on_each_pair's_order": {"agree": 25, "disagree": 0, "too_close_to_tell": 3}}, "all methods": {"on_each_member's_sign": {"agree": 3, "disagree": 3, "too_close_to_tell": 2}, "on_each_pair's_order": {"agree": 20, "disagree": 5, "too_close_to_tell": 3}}, "HSE06-D3(BJ) against r²SCAN+rVV10": {"on_each_member's_sign": {"agree": 8, "disagree": 0}, "on_each_pair's_order": {"agree": 25, "disagree": 0, "too_close_to_tell": 3}, "mean_difference": -0.117, "mean_absolute_difference_as_percent_of_the_mean_size": 14.6, "mean_absolute_difference_in_changes_between_members_as_percent_of_their_mean_size": 13.9}, "rev-vdW-DF2 against r²SCAN+rVV10": {"on_each_member's_sign": {"agree": 8, "disagree": 0}, "on_each_pair's_order": {"agree": 25, "disagree": 0, "too_close_to_tell": 3}, "mean_difference": 0.114, "mean_absolute_difference_as_percent_of_the_mean_size": 12.8, "mean_absolute_difference_in_changes_between_members_as_percent_of_their_mean_size": 12.7}, "RPBE against r²SCAN+rVV10": {"on_each_member's_sign": {"agree": 3, "disagree": 3, "too_close_to_tell": 2}, "on_each_pair's_order": {"agree": 22, "disagree": 4, "too_close_to_tell": 2}, "mean_difference": 0.614, "mean_absolute_difference_as_percent_of_the_mean_size": 69.0, "mean_absolute_difference_in_changes_between_members_as_percent_of_their_mean_size": 24.0}}}, {"quantity": "the reaction energy, in eV", "methods_and_checks": ["Plane-wave PAW DFT on slabs in the DFT code, with no zero-point terms. A learned potential proposed the structures, r²SCAN+rVV10 converged them, and any other method is a single point on those. This sort of step missed our check against measurements. Against 3 measured activation energies of hydrides' and HCl's sticking on Si(001) and Ge(001), with zero-point terms added and the lowest of our mechanisms for each, r²SCAN+rVV10 was off by 0.33 eV on average (98% of their mean size), and too low in each. On the same structures the error was 0.26 eV (77%) in HSE06-D3(BJ), 0.21 eV (62%) in rev-vdW-DF2, 0.19 eV (57%) in RPBE. An apparent activation energy of sticking is only a rough measure of the saddle's energy from the gas. RPBE has no dispersion term, so can put a state that dispersion binds, as it does a large adsorbed molecule, far too high. The methods' agreement is therefore also counted without it."], "members": [{"member": "AsH₃(g) → AsH₂* + H*", "r²SCAN+rVV10": -2.45, "HSE06-D3(BJ)": -2.52, "rev-vdW-DF2": -2.2, "RPBE": -1.79}, {"member": "BH₃(g) → BH₂* + H*", "note": "Its own record lists a doubt. In its lowest product a fragment is also bonded to a further atom of the surface, and other members may have missed such a form.", "r²SCAN+rVV10": -2.41, "HSE06-D3(BJ)": -2.29, "rev-vdW-DF2": -2.15, "RPBE": -1.76}, {"member": "GeH₄(g) → GeH₃* + H*", "r²SCAN+rVV10": -2.34, "HSE06-D3(BJ)": -2.4, "rev-vdW-DF2": -2.1, "RPBE": -1.72}, {"member": "PH₃(g) → PH₂* + H*", "r²SCAN+rVV10": -2.32, "HSE06-D3(BJ)": -2.35, "rev-vdW-DF2": -2.06, "RPBE": -1.67}, {"member": "SiH₂Cl₂(g) → SiHCl₂* + H*", "r²SCAN+rVV10": -2.41, "HSE06-D3(BJ)": -2.56, "rev-vdW-DF2": -2.19, "RPBE": -1.5}, {"member": "SiH₃CH₃(g) → SiH₂CH₃* + H*", "r²SCAN+rVV10": -2.28, "HSE06-D3(BJ)": -2.36, "rev-vdW-DF2": -2.05, "RPBE": -1.57}, {"member": "SiH₄(g) → SiH₃* + H*", "r²SCAN+rVV10": -2.21, "HSE06-D3(BJ)": -2.26, "rev-vdW-DF2": -1.96, "RPBE": -1.61}, {"member": "Si₂H₆(g) → Si₂H₅* + H*", "r²SCAN+rVV10": -2.47, "HSE06-D3(BJ)": -2.63, "rev-vdW-DF2": -2.22, "RPBE": -1.5}], "agreement": {"margin": 0.03, "all methods but RPBE": {"on_each_member's_sign": {"agree": 8, "disagree": 0}, "on_each_pair's_order": {"agree": 18, "disagree": 4, "too_close_to_tell": 6}}, "all methods": {"on_each_member's_sign": {"agree": 8, "disagree": 0}, "on_each_pair's_order": {"agree": 7, "disagree": 16, "too_close_to_tell": 5}}, "HSE06-D3(BJ) against r²SCAN+rVV10": {"on_each_member's_sign": {"agree": 8, "disagree": 0}, "on_each_pair's_order": {"agree": 19, "disagree": 4, "too_close_to_tell": 5}, "mean_difference": -0.06, "mean_absolute_difference_as_percent_of_the_mean_size": 3.8, "mean_absolute_difference_in_changes_between_members_as_percent_of_their_mean_size": 88.4}, "rev-vdW-DF2 against r²SCAN+rVV10": {"on_each_member's_sign": {"agree": 8, "disagree": 0}, "on_each_pair's_order": {"agree": 22, "disagree": 0, "too_close_to_tell": 6}, "mean_difference": 0.245, "mean_absolute_difference_as_percent_of_the_mean_size": 10.4, "mean_absolute_difference_in_changes_between_members_as_percent_of_their_mean_size": 15.3}, "RPBE against r²SCAN+rVV10": {"on_each_member's_sign": {"agree": 8, "disagree": 0}, "on_each_pair's_order": {"agree": 13, "disagree": 10, "too_close_to_tell": 5}, "mean_difference": 0.721, "mean_absolute_difference_as_percent_of_the_mean_size": 30.5, "mean_absolute_difference_in_changes_between_members_as_percent_of_their_mean_size": 140.5}}}]}